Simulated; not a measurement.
{"formula": "C6H20BGaO", "space_group": "P-1", "property": "Bader charges", "method": {"name": "r²SCAN+rVV10, with Bader's analysis of the density", "program": "our DFT code", "known_error": "In our tests on over 100 crystals, our DFT code's and VASP's mean charges of an element differed by 0.01 e in the median, and by about 0.3 e at most, in perchlorates, where our DFT code's match a calculation with all the electrons."}, "notes": ["Sites are numbered by element in the order of the structure's list, and are given only where an element's atoms differ by 0.05 e or more.", "A Bader charge is not an oxidation state: in a salt it's usually smaller, and in an alloy it also counts how the atoms share the space.", "Our own script averages the atoms' charges, and gives any maximum of the density on a bond between two like atoms of a non-metal or metalloid to those atoms.", "The remaining notes are on the crystal's structure and ground state.", "In a crystal of molecules, the gap in r²SCAN+rVV10 was typically 35 to 45% narrower than by G₀W₀ in our tests."], "structure": {"cell": {"a": 7.304, "b": 7.628, "c": 10.194, "alpha": 81.4, "beta": 74.3, "gamma": 63.16}, "sites": [["Ga", "2i", 0.2061, 0.3516, 0.2473], ["H", "2i", 0.0806, 0.5414, 0.724], ["H", "2i", 0.0337, 0.8811, 0.381], ["H", "2i", 0.0749, 0.7109, 0.0611], ["H", "2i", 0.0818, 0.1578, 0.2619], ["H", "2i", 0.115, 0.8922, 0.1234], ["H", "2i", 0.1414, 0.6841, 0.8406], ["H", "2i", 0.1591, 0.6401, 0.4466], ["H", "2i", 0.2133, 0.7122, 0.6326], ["H", "2i", 0.1905, 0.3328, 0.5049], ["H", "2i", 0.2415, 0.0025, 0.7137], ["H", "2i", 0.2615, -0.0163, 0.8837], ["H", "2i", 0.2787, 0.1851, 0.7783], ["H", "2i", 0.2403, 0.391, -0.0118], ["H", "2i", 0.364, 0.1054, 0.4281], ["H", "2i", 0.3787, 0.8428, 0.2216], ["H", "2i", 0.4041, 0.7952, 0.3924], ["H", "2i", 0.4441, 0.2969, 0.4058], ["H", "2i", 0.4115, 0.1531, 0.0353], ["H", "2i", 0.5012, 0.5974, 0.2834], ["H", "2i", 0.478, 0.3514, 0.0278], ["B", "2i", 0.0901, 0.6995, 0.7351], ["C", "2i", 0.0347, 0.7962, 0.1499], ["C", "2i", 0.1634, 0.7357, 0.3566], ["C", "2i", 0.2008, 0.0877, 0.8027], ["C", "2i", 0.3103, 0.2643, 0.4139], ["C", "2i", 0.3741, 0.7431, 0.3099], ["C", "2i", 0.3478, 0.309, 0.0551], ["O", "2i", 0.1224, 0.655, 0.2537]], "relaxed_in": "r²SCAN+rVV10", "starting_structure": "a measured one from the Crystallography Open Database"}, "values": {"mean_charges_e": {"Ga": 1.43, "H": -0.1, "B": 1.8, "C": -0.01, "O": -1.15}, "charges_of_unlike_sites_e": {"H1": -0.59, "H2": 0.04, "H3": 0.05, "H4": -0.62, "H5": 0.03, "H6": -0.62, "H7": 0.06, "H8": -0.62, "H9": 0.02, "H10": 0.03, "H11": 0.02, "H12": 0.02, "H13": 0.03, "H14": 0.02, "H15": 0.01, "H16": 0.03, "H17": 0.03, "H18": 0.0, "H19": 0.04, "H20": 0.01, "C1": 0.45, "C2": 0.44, "C3": -0.02, "C4": -0.46, "C5": -0.03, "C6": -0.45}, "mean_basin_volumes_Å3": {"Ga": 12.2, "H": 7.6, "B": 3.7, "C": 10.4, "O": 11.6}}, "ground_state": {"method": "r²SCAN+rVV10", "program": "our DFT code", "energy_above_hull_meV_per_atom": 168, "magnetic_order": "none"}, "notes_on_the_results": {"notes": ["The remaining notes are on the crystal's structure and ground state.", "Its volume ends 10% smaller than in the measured structure from which it began. The calculation leaves out thermal and zero-point expansion."]}, "run_times": {"this_property": ["Our DFT code, r²SCAN+rVV10 single point with Bader charges (58 atoms, 90 k-points): 34 s on 16 vCPUs (AMD EPYC)."]}}